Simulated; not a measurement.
{"formula": "MnS", "space_group": "F-43m", "property": "relaxed structure and ground state", "method": {"name": "AM05", "program": "VASP 6.6.1", "in_general": "The crystal is relaxed with density functional theory in VASP, a plane-wave PAW code, using AM05, a GGA functional, with spin. DFT starts from a learned potential's guess (PET-MAD or PET-OMat) where that lies near the starting structure, and from the starting structure too where the guess goes far. A few collinear magnetic orders are tried wherever a moment survives, and the relaxation keeps the starting symmetry unless such an order lowers it. All this is at 0 K, for perfectly ordered crystals, without zero-point energy, spin–orbit coupling, a Hubbard U or long-range dispersion forces. VASP gives the energies, forces and stresses, and our own optimiser moves the atoms and the cell, with the stress corrected for the finite cutoff."}, "values": {"volume_Å3_per_atom": 19.4, "density_g_per_cm3": 3.72, "band_gap_eV": 0.76, "least_direct_gap_eV": 1.06, "magnetic_order": "antiferromagnetic", "net_spin_moment_μB_per_formula_unit": 0.0, "largest_atomic_spin_moment_μB": 3.67}, "structure": {"cell": {"a": 5.374}, "sites": [["Mn", "4a", 0, 0, 0], ["S", "4c", 0.25, 0.25, 0.25]], "relaxed_in": "AM05", "starting_structure": "a measured one from the Crystallography Open Database", "before_relaxation": {"space_group": "F-43m", "cell": {"a": 5.6}, "sites": [["Mn", "4a", 0, 0, 0], ["S", "4c", 0.25, 0.25, 0.25]]}}, "measured": ["Measured at an unlisted temperature: a = 5.600 Å (Wyckoff, Crystal Structures, volume 1, 1963; COD 9008854). The relaxed volume is 11.6% smaller."], "notes_on_the_results": {"notes": ["Relaxed MnS: space group F-43m, 2 atoms in the primitive cell, 19.40 Å³ per atom, 3.72 g/cm³", "Neighbours: Mn has 4 S at 2.33 Å [MnS₄ tetrahedron]. S has 4 Mn at 2.33 Å. The shortest Mn–Mn distance is 3.80 Å.", "Elemental S couldn't be calculated in AM05, so there is no formation energy.", "Magnetism: antiferromagnetic, with no net moment. Spins are opposed in 2/3 of the Mn–Mn pairs at 3.80 Å and in 1/3 at 5.37 Å. The moments within atomic spheres, whose radii are about 0.4 of each atom's shortest bond and so grow with it, are Mn ±3.67 μB.", "This is the lowest state found from six collinear starts. On the structure relaxed from parallel spins, rougher runs with fewer k-points give the states these energies in meV per Mn, by the share of Mn–Mn pairs that are opposed: this order (2/3 at 3.91 Å and 1/3 at 5.53 Å), −332; 2/3 at 3.91 Å and none at 5.53 Å, −325; 7/12 at 3.91 Å and half at 5.53 Å, −296; half at 3.91 Å and all at 5.53 Å, −252; parallel, 0. With each relaxed and with the full k-points, this state lies 379 meV per Mn below parallel spins. The list leaves out further states, from −177 up. In the list, the state at 0 is a metal.", "This order strains the crystal by up to 1.1%, which is averaged out in the structure above.", "Band gap (AM05): 0.76 eV, indirect. The least direct gap is 1.06 eV. That is in the zone of the magnetic cell, which is 4 times as large as the crystal's primitive cell and folds its bands."]}, "run_times": {"this_calculation": ["VASP, AM05 single point, 10 runs (spin-polarised): from 13 s (2 atoms, 5×5×5 k-mesh, light settings) to 1.9 min (8 atoms, 256 k-points, light settings) on 16 vCPUs, summing to 8.4 min.", "The learned potential PET-OMat, finite-difference Hessian to precondition DFT's relaxation, 8 runs: from 8 s (2 atoms) to 10 s (4 atoms) on 4 vCPUs (AMD EPYC), summing to 71 s.", "VASP, AM05 relaxation, 8 runs (spin-polarised): from 58 s (4 atoms, 108 k-points, 3 steps) to 2.0 min (8 atoms, 32 k-points, 4 steps) on 16 vCPUs, summing to 12 min.", "VASP, AM05 single point with band energies (8 atoms, 128 k-points, bands at 118 k-points, spin-polarised): 4.0 min on 16 vCPUs (AMD EPYC).", "Together these used 6.5 vCPU-hours."]}}